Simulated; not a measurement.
{"formula": "BaAg6Zn6", "space_group": "Immm", "property": "electric field gradients and quadrupole couplings", "method": {"name": "r²SCAN", "program": "dft", "known_error": "In our tests on 74 crystals, 83 quadrupole couplings of various elements lay typically 10% from the measured ones, and within 25% four times in five, though small ones can be far off."}, "notes": ["The gradients are for atoms at rest. Vzz is the tensor's principal value of largest size. A coupling is the size of eQVzz/h, for the isotope's tabulated quadrupole moment Q (Stone, IAEA, INDC(NDS)-0833, 2021). A site's number counts its element's sites in the structure's order."], "caution": "Some of these results are doubtful; see the notes after them.", "values": {"sites": {"Ba": {"Vzz_1e21_V_per_m2": 4.66, "asymmetry": 0.23, "isotope": "137Ba", "quadrupole_coupling_size_MHz": 26.6, "highest_NQR_line_MHz": 13.4}, "Ag1": {"Vzz_1e21_V_per_m2": 3.15, "asymmetry": 0.85}, "Ag2": {"Vzz_1e21_V_per_m2": -5.28, "asymmetry": 0.33}, "Ag3": {"Vzz_1e21_V_per_m2": 3.94, "asymmetry": 0.77}, "Zn1": {"Vzz_1e21_V_per_m2": -1.71, "asymmetry": 0.56, "Vzz_axis": "along b", "isotope": "67Zn", "quadrupole_coupling_size_MHz": 5.03, "highest_NQR_line_MHz": 1.43}, "Zn2": {"Vzz_1e21_V_per_m2": 1.33, "asymmetry": 0.92, "Vzz_axis": "at 85° to its shortest bond (to Zn)", "isotope": "67Zn", "quadrupole_coupling_size_MHz": 3.92, "highest_NQR_line_MHz": 1.05}}}, "structure": {"cell": {"a": 5.163, "b": 9.453, "c": 9.553}, "sites": [["Ba", "2a", 0, 0, 0], ["Ag", "4g", 0, 0.3535, 0], ["Ag", "4h", 0, 0.2761, 0.5], ["Ag", "4i", 0, 0, 0.3505], ["Zn", "4j", 0.5, 0, 0.2408], ["Zn", "8k", 0.25, 0.25, 0.25]], "relaxed_in": "r²SCAN", "starting_structure": "a calculated one from the Alexandria database"}, "ground_state": {"method": "r²SCAN", "program": "dft", "energy_above_hull_meV_per_atom": 46, "magnetic_order": "none"}, "notes_on_the_results": {"notes": ["At Zn1, a coarser mesh of k-points changes the gradient by 7%.", "At Zn2, a coarser mesh of k-points changes the gradient by 9%.", "At Ba, Ag1, Ag2 and Ag3, a coarser mesh of k-points may change the gradient by up to a quarter, or by 0.04 × 10²¹ V/m² where it is small.", "Where the asymmetry is near 1, Vzz's sign and axis say little."]}, "run_times": {"this_property": ["r²SCAN single point with electric field gradients, 2 runs (13 atoms): 25 s (384 k-points) and 41 s (1,029 k-points) on 16 vCPUs (Intel Xeon)."]}}